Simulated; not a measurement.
{"formula": "Cs2PtBr2Cl4", "space_group": "I4/mmm", "property": "effective masses", "method": {"name": "r²SCAN+rVV10 without spin–orbit coupling or phonons, as the bare bands' conductivity masses, averaged over each edge's carriers at 300 K", "program": "The DFT code and BoltzTraP2 26.3.1"}, "notes": ["A carrier's mass is the harmonic mean over directions.", "The distance to the next band is the least at one k-point, among the states within 0.1 eV of the edge.", "Spin–orbit coupling on its heavy atoms can change the masses markedly.", "Coordinates of k are in the reciprocal axes of the conventional cell.", "The remaining notes are on the crystal's structure and ground state.", "In our tests on compounds of Rh, Ir, Pd, Pt or Au with oxygen or a halogen, the gap in r²SCAN+rVV10 was typically 30 to 50% narrower than HSE06's, which may itself be too wide.", "With spin–orbit coupling a gap in r²SCAN+rVV10 is usually too narrow, so it needn't be nearer the real one than the gap without."], "caution": "Some of these results are doubtful; see the notes after them.", "values": {"electron_mass_mₑ": 0.7, "electron_masses_by_direction_mₑ": {"in the ab plane": 0.91, "along c": 0.47}, "electron_density_of_states_mass_mₑ": 0.72, "effective_density_of_conduction_states_at_300_K_per_cm3": 1.5e+19, "conduction_bottom_at": "zone-boundary point k = (0, 0, 1)", "distance_to_the_next_conduction_band_eV": 0.8, "hole_mass_mₑ": 3.1, "hole_masses_by_direction_mₑ": {"in the ab plane": 4.3, "along c": 2.0}, "hole_density_of_states_mass_mₑ": 7.3, "effective_density_of_valence_states_at_300_K_per_cm3": 5e+20, "valence_top_at": "Γ", "distance_to_the_next_valence_band_eV": 0.0}, "structure": {"cell": {"a": 7.413, "c": 9.916}, "sites": [["Cs", "4d", 0, 0.5, 0.25], ["Pt", "2a", 0, 0, 0], ["Br", "4e", 0, 0, 0.2509], ["Cl", "8h", 0.2231, 0.2231, 0]], "relaxed_in": "r²SCAN+rVV10", "starting_structure": "a calculated one, made by putting other elements into a structure from the Materials Project or the Crystallography Open Database and relaxing it with the learned potential PET-OMat"}, "ground_state": {"method": "r²SCAN+rVV10", "program": "dft", "energy_above_hull_meV_per_atom": 2, "magnetic_order": "none"}, "notes_on_the_results": {"notes": ["Two bands meet at the valence top, to within 5 meV.", "With spin–orbit coupling the valence top is at the zone-boundary point k = (0, 0, 1), so the holes' masses may differ from these.", "The remaining notes are on the crystal's structure and ground state.", "The crystal's relaxation began in space group C2/m with 9 atoms in the primitive cell, and ended within 0.03 Å of the higher symmetry of space group I4/mmm."], "on_the_method": {"known_error": "We have no test on bands as narrow as its holes', whose masses depend strongly on the functional, and whose real carriers often hop as small polarons."}}, "run_times": {"this_property": ["r²SCAN+rVV10 single point with band energies (9 atoms, 45 k-points, bands at 46 k-points): 8 s on 4 vCPUs (AMD EPYC).", "r²SCAN+rVV10 single point with band energies, 4 runs (9 atoms, 45 k-points): from 7 s (bands at 263 k-points) to 15 s (bands at 320 k-points) on 16 vCPUs, summing to 37 s.", "BoltzTraP2, band interpolation and Boltzmann transport (9 atoms, 9 bands, 521 irreducible k-points): 6 s on 4 vCPUs (Intel Xeon).", "Together these used 11 vCPU-minutes."]}}